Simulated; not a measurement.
{"property": "hyperfine couplings of a paramagnetic defect, as ESR and ENDOR would see them", "host": "α-Al₂O₃", "formula": "Al2O3", "defect": "F on a site of O next to an interstitial H", "symbol": "F_O–H_i", "charge": -1, "spin_S": "1/2", "method": "Every coupling is calculated by DFT, and not measured, in the plane-wave PAW program VASP 6.6.1 (a patched build), with the tensors as in Szász, Hornos, Marsman and Gali (Phys. Rev. B 88, 075202). Each is under its method's name: the screened hybrid HSE06; DD-PBE0, an unscreened hybrid with a share of 1/ε∞ = 0.322 of exact exchange (with ε∞ from r²SCAN in our DFT code); the meta-GGA r²SCAN; or the GGA PBEsol. With less exact exchange a trapped carrier tends to spread further. The cell has 190 sites, on r²SCAN's lattice from our DFT code, with the Γ point alone, a cutoff of 400 eV and the PAW files Al_GW, F, H and O. The starting structure and the spin came from an earlier search over sites, shapes and spins, in r²SCAN and HSE06 in our DFT code. HSE06 relaxed it at that spin, aiming at forces under 0.05 eV/Å. Each method was then made self-consistent at that one structure and spin, from HSE06's orbitals. The contact term includes VASP's perturbative term for the core's polarisation at F and O, which VASP finds with a GGA's potential in every method. It leaves out the frozen core's polarisation at Al. The calculation is scalar-relativistic, with no spin–orbit coupling, and so has no g shift and no orbital term. It has no vibrations either. Nuclear spins, moments and abundances are from EasySpin's table, after Stone (IAEA INDC(NDS)-0658 and 0650).", "lab_check": "For nuclei other than transition-metal guests' own, the method passed its check against 73 measured couplings of 45 centres: HSE06's median error in a coupling's size was 7%, with 65 within 30%. DD-PBE0's was 7%, r²SCAN's 10% and PBEsol's 19%. HSE06's median error in 16 measured quadrupole couplings' sizes was 8%, and 58 of 71 centres had the point group of their source's model. Signs weren't checked, and many of the measured values were read from abstracts or from others' tables. Another 8 measured centres have no finished calculation.", "known_error": "In tests in HSE06 on a few centres, the largest coupling of the atom with the most spin changed by up to 7% in a cell twice as large (5 centres, in SiC, AlN, Si₃N₄ and HfO₂), by up to 3% with a higher cutoff and finer grids (9 centres), and by under 1% when relaxed further (10). In the first two of those tests, weaker couplings changed by up to 11% and 6%. All of those were at the Γ point. For five more centres in smaller cells of InGaZnO₄, In₂O₃ and ZnO, three of them at a mean-value point, the higher cutoff and finer grids changed none by over 4%. In narrower gaps the spin reaches further, and the errors are larger: for Se⁺ in Si, in PBEsol, 512 sites on a mesh changed the nearest Si's coupling by about 20%, and a weaker one by over a factor of two. Each PAW file was tested on a few small radicals or free ions, against all-electron X2C in PySCF in the same functional, with the coupling's operator by our own code. Each isotope below has VASP's error in a for the worst test with s-like spin, and for the worst with pure p or d spin, whose a comes from polarisation alone, where there was such a test. Those errors are percentages of the all-electron HSE06 value, and a positive one lies on the side away from zero. With p or d spin, much of r²SCAN's and PBEsol's difference from HSE06 in a is this error in the core's treatment, so b and the atoms' spins compare the functionals more fairly. The field gradients weren't tested in that way. Quadrupole couplings of B, Zn, Ga, Ge and In may be somewhat off. Searching 61 defects again, with three times the random moves, found a lower state at 7 of their 183 stable charges (4%).", "definitions": "Couplings are for H = S·A·I, with the state's whole spin S, and include the sign of the isotope's magnetic moment. The isotropic part a is the contact term. The axial part b is half of the dipolar principal value of largest size, so an axial tensor has a + 2b along its axis and a − b across it. At g = 2, 28.0 MHz splits a line by 1 mT. Vzz is the electric field gradient's principal value of largest size, and η is |Vxx − Vyy|/|Vzz|. In the methods other than HSE06, b and Vzz are from the principal values whose axes lie nearest to HSE06's. An atom's spin is the net spin, in electrons, of all the space that is nearer to it than to any other atom, so a vacancy's is shared among its neighbours. The parts by angular momentum are those within its PAW sphere, which misses much of a diffuse orbital and can take in some of a neighbour's. Places are in Å from the defect's middle. They and the axes are in the Cartesian frame of the primitive cell below. A small v is a vacancy.", "notes": ["In the search this charge was never the lowest, at any Fermi level in the gap, so it would be seen only out of equilibrium, as after light or irradiation.", "The quadrupole coupling of Al may be somewhat too small, through its PAW file."], "structure_in_HSE06": {"in_words": "One F lies between the sites, with 3 Al at 1.82 to 2.25 Å, 1 H at 2.00 Å and 2 O at 2.14 to 2.26 Å. One H lies between the sites, with 1 Al at 1.58 Å. A 4-fold site of O is empty, 1.06 Å from the F and 1.07 Å from the H. Those two atoms are 2.00 Å apart.", "atoms_as_element_x_y_z_spin": ["F 0.10 -0.73 -0.69 0.07", "H 0.11 0.81 0.59 0.14", "Al 0.76 1.42 -0.71 0.04", "Al 0.62 -1.40 0.92 0.15", "Al -1.68 -0.14 -1.25 0.01", "Al -1.62 -0.10 1.52 0.29", "O -1.07 -1.63 -2.24 0.00", "O -0.98 1.46 2.34 0.01", "O -0.04 2.96 0.06 0.02", "O 1.56 0.09 -2.20 0.00", "O 1.44 -0.20 2.28 0.01", "Al 0.68 -1.43 -2.89 0.00", "O -0.06 -3.00 0.12 0.01", "O 2.46 1.22 0.05 0.01", "O -2.35 1.16 0.08 0.02", "O 2.37 -1.32 0.11 0.00", "O -0.73 1.28 -2.04 0.00", "O -2.42 -1.39 0.03 0.06", "Al -1.65 2.66 0.93 0.00"]}, "spin_on_all_atoms_by_element": {"HSE06": {"Al": 0.52, "F": 0.07, "H": 0.14, "O": 0.27}, "DD-PBE0": {"Al": 0.52, "F": 0.07, "H": 0.14, "O": 0.26}, "r²SCAN": {"Al": 0.52, "F": 0.07, "H": 0.14, "O": 0.27}, "PBEsol": {"Al": 0.5, "F": 0.07, "H": 0.14, "O": 0.3}}, "isotopes": {"¹⁹F": {"I": "1/2", "γ/2π_MHz/T": 40.078, "natural_abundance_percent": 100.0, "tests_on_radicals": {"with s-like spin": {"all_electron_a_in_HSE06_MHz": 999, "VASP's_error_percent": {"HSE06": -1, "r²SCAN": 7, "PBEsol": 0}}, "with pure p spin": {"all_electron_a_in_HSE06_MHz": 153, "VASP's_error_percent": {"HSE06": 32, "r²SCAN": 205, "PBEsol": 59}}, "VASP's_error_in_b_in_HSE06_percent": 1}}, "¹H": {"I": "1/2", "γ/2π_MHz/T": 42.577, "natural_abundance_percent": 99.9885, "tests_on_radicals": {"with s-like spin": {"all_electron_a_in_HSE06_MHz": 1440, "VASP's_error_percent": {"HSE06": 0, "r²SCAN": 1, "PBEsol": 0}}}}, "²⁷Al": {"I": "5/2", "γ/2π_MHz/T": 11.103, "Q_barn": 0.1466, "natural_abundance_percent": 100.0, "tests_on_radicals": {"with s-like spin": {"all_electron_a_in_HSE06_MHz": 640, "VASP's_error_percent": {"HSE06": -1, "r²SCAN": -5, "PBEsol": 0}}, "with pure p spin": {"all_electron_a_in_HSE06_MHz": -118, "VASP's_error_percent": {"HSE06": 4, "r²SCAN": 11, "PBEsol": -4}}, "VASP's_error_in_b_in_HSE06_percent": 0}}, "¹⁷O": {"I": "5/2", "γ/2π_MHz/T": -5.774, "Q_barn": -0.0256, "natural_abundance_percent": 0.038, "tests_on_radicals": {"with s-like spin": {"all_electron_a_in_HSE06_MHz": -275, "VASP's_error_percent": {"HSE06": 3, "r²SCAN": 15, "PBEsol": 6}}, "with pure p spin": {"all_electron_a_in_HSE06_MHz": -58.8, "VASP's_error_percent": {"HSE06": 5, "r²SCAN": 69, "PBEsol": 19}}, "VASP's_error_in_b_in_HSE06_percent": 2}}}, "about_the_shells": "No symmetry was imposed on the runs. The approximate point group has those of the crystal's operations that keep the nearby atoms within 0.07 Å (0.2 Å in a flexible network, if its bonds match), and the main spins and their couplings within 15%, in HSE06 or on a mesh if one was run. Spins and tensors are averaged over it, since the supercell and its k-point often have less symmetry than the defect. Where they split like nuclei by more than that, the group found is too low. A shell is the nuclei of one element that lie about as far from the defect's middle and whose principal values match within about 5% of the largest, by symmetry or by chance. Its values are their mean, and its place, neighbours and axis are those of one of them. Only the defect's own atoms, those with the most spin and the most strongly coupled are given, and none that lies nearly as close to the defect's image in the next cell. The values are for one frozen structure, whose spin can be gathered on fewer atoms than ESR finds. A real centre that hops or tunnels between like distortions shows their average, and one on another of the host's sites may differ.", "approximate_point_group": "C1", "shells": [{"nucleus": "¹⁹F", "count": 1, "role": "the defect's own", "place_Å": "0.10 -0.73 -0.69", "from_the_nearest_atom_with_the_most_spin_Å": 2.87, "neighbours": "2 Al at 1.82 to 1.95 Å and 1 H at 2.00 Å", "spin_on_each_atom": {"HSE06": 0.071, "DD-PBE0": 0.072, "r²SCAN": 0.071, "PBEsol": 0.065}, "spin_in_its_sphere_in_HSE06": {"s": 0.003, "p": 0.033}, "isotropic_a_MHz": {"HSE06": 328, "DD-PBE0": 337, "r²SCAN": 349, "PBEsol": 283}, "core's_part_of_a_in_HSE06_MHz": -53.3, "axial_b_MHz": {"HSE06": 88.0, "DD-PBE0": 89.3, "r²SCAN": 88.4, "PBEsol": 78.2}, "principal_values_in_HSE06_MHz": [504, 243, 237], "axis_of_b_in_HSE06": "-0.57 -0.27 0.78"}, {"nucleus": "¹H", "count": 1, "role": "the defect's own", "place_Å": "0.11 0.81 0.59", "from_the_nearest_atom_with_the_most_spin_Å": 2.17, "neighbours": "1 Al at 1.58 Å", "spin_on_each_atom": {"HSE06": 0.143, "DD-PBE0": 0.144, "r²SCAN": 0.139, "PBEsol": 0.137}, "spin_in_its_sphere_in_HSE06": {"s": 0.013, "p": 0.007}, "isotropic_a_MHz": {"HSE06": 49.8, "DD-PBE0": 46.4, "r²SCAN": 52.1, "PBEsol": 72.9}, "axial_b_MHz": {"HSE06": 14.3, "DD-PBE0": 14.6, "r²SCAN": 14.6, "PBEsol": 12.0}, "principal_values_in_HSE06_MHz": [78.4, 37.6, 33.3], "axis_of_b_in_HSE06": "0.54 0.71 -0.46"}, {"nucleus": "²⁷Al", "count": 1, "role": "the one with the most spin in HSE06", "place_Å": "-1.62 -0.10 1.52", "neighbours": "5 O at 1.85 to 2.13 Å", "spin_on_each_atom": {"HSE06": 0.285, "DD-PBE0": 0.29, "r²SCAN": 0.288, "PBEsol": 0.247}, "spin_in_its_sphere_in_HSE06": {"s": 0.1, "p": 0.072, "d": 0.017}, "isotropic_a_MHz": {"HSE06": 959, "DD-PBE0": 962, "r²SCAN": 935, "PBEsol": 893}, "axial_b_MHz": {"HSE06": 30.7, "DD-PBE0": 31.7, "r²SCAN": 31.2, "PBEsol": 24.5}, "principal_values_in_HSE06_MHz": [1020, 929, 927], "axis_of_b_in_HSE06": "0.75 -0.18 -0.64", "quadrupole_coupling_eQVzz/h_MHz": {"HSE06": -11.1, "DD-PBE0": -11.5, "r²SCAN": -11.2, "PBEsol": -8.56}, "η_in_HSE06": 0.37}, {"nucleus": "²⁷Al", "count": 1, "place_Å": "0.62 -1.40 0.92", "from_the_nearest_atom_with_the_most_spin_Å": 2.66, "neighbours": "1 F at 1.82 Å and 5 O at 1.91 to 2.06 Å", "spin_on_each_atom": {"HSE06": 0.154, "DD-PBE0": 0.156, "r²SCAN": 0.153, "PBEsol": 0.136}, "spin_in_its_sphere_in_HSE06": {"s": 0.044, "p": 0.035, "d": 0.014}, "isotropic_a_MHz": {"HSE06": 422, "DD-PBE0": 417, "r²SCAN": 409, "PBEsol": 424}, "axial_b_MHz": {"HSE06": 16.3, "DD-PBE0": 16.8, "r²SCAN": 16.3, "PBEsol": 13.3}, "principal_values_in_HSE06_MHz": [454, 406, 405], "axis_of_b_in_HSE06": "0.81 -0.59 -0.08", "quadrupole_coupling_eQVzz/h_MHz": {"HSE06": 3.62, "DD-PBE0": 3.7, "r²SCAN": 3.62, "PBEsol": 3.22}, "η_in_HSE06": 0.5}, {"nucleus": "²⁷Al", "count": 1, "place_Å": "0.76 1.42 -0.71", "from_the_nearest_atom_with_the_most_spin_Å": 3.6, "neighbours": "1 H at 1.58 Å and 5 O at 1.88 to 2.15 Å", "spin_on_each_atom": {"HSE06": 0.041, "DD-PBE0": 0.041, "r²SCAN": 0.041, "PBEsol": 0.038}, "spin_in_its_sphere_in_HSE06": {"s": 0.03, "p": 0.022, "d": 0.006}, "isotropic_a_MHz": {"HSE06": 289, "DD-PBE0": 287, "r²SCAN": 286, "PBEsol": 266}, "axial_b_MHz": {"HSE06": 9.49, "DD-PBE0": 9.66, "r²SCAN": 9.72, "PBEsol": 8.89}, "principal_values_in_HSE06_MHz": [308, 280, 279], "axis_of_b_in_HSE06": "-0.40 -0.50 0.77", "quadrupole_coupling_eQVzz/h_MHz": {"HSE06": -14.6, "DD-PBE0": -14.8, "r²SCAN": -14.3, "PBEsol": -13.6}, "η_in_HSE06": 0.56}, {"nucleus": "¹⁷O", "count": 1, "place_Å": "-0.78 -1.52 2.43", "from_the_nearest_atom_with_the_most_spin_Å": 1.88, "neighbours": "4 Al at 1.79 to 2.06 Å", "spin_on_each_atom": {"HSE06": 0.099, "DD-PBE0": 0.1, "r²SCAN": 0.098, "PBEsol": 0.091}, "spin_in_its_sphere_in_HSE06": {"s": 0.02, "p": 0.056}, "isotropic_a_MHz": {"HSE06": -194, "DD-PBE0": -194, "r²SCAN": -196, "PBEsol": -190}, "core's_part_of_a_in_HSE06_MHz": 6.79, "axial_b_MHz": {"HSE06": -12.4, "DD-PBE0": -12.7, "r²SCAN": -12.4, "PBEsol": -10.7}, "principal_values_in_HSE06_MHz": [-219, -182, -181], "axis_of_b_in_HSE06": "-0.10 -0.50 0.86", "quadrupole_coupling_eQVzz/h_MHz": {"HSE06": 1.79, "DD-PBE0": 1.77, "r²SCAN": 1.7, "PBEsol": 1.76}, "η_in_HSE06": 0.04}, {"nucleus": "¹⁷O", "count": 1, "place_Å": "-2.42 -1.39 0.03", "from_the_nearest_atom_with_the_most_spin_Å": 2.13, "neighbours": "4 Al at 1.84 to 2.13 Å", "spin_on_each_atom": {"HSE06": 0.055, "DD-PBE0": 0.055, "r²SCAN": 0.055, "PBEsol": 0.053}, "spin_in_its_sphere_in_HSE06": {"s": 0.008, "p": 0.026}, "isotropic_a_MHz": {"HSE06": -80.5, "DD-PBE0": -79.0, "r²SCAN": -84.8, "PBEsol": -90.4}, "core's_part_of_a_in_HSE06_MHz": 3.42, "axial_b_MHz": {"HSE06": -6.11, "DD-PBE0": -6.26, "r²SCAN": -6.14, "PBEsol": -5.2}, "principal_values_in_HSE06_MHz": [-92.8, -74.5, -74.4], "axis_of_b_in_HSE06": "0.76 0.45 0.47", "quadrupole_coupling_eQVzz/h_MHz": {"HSE06": 2.55, "DD-PBE0": 2.56, "r²SCAN": 2.43, "PBEsol": 2.34}, "η_in_HSE06": 0.69}, {"nucleus": "²⁷Al", "count": 1, "place_Å": "-1.70 -2.87 3.15", "from_the_nearest_atom_with_the_most_spin_Å": 3.22, "neighbours": "6 O at 1.79 to 2.00 Å", "spin_on_each_atom": {"HSE06": 0.009, "DD-PBE0": 0.009, "r²SCAN": 0.01, "PBEsol": 0.011}, "spin_in_its_sphere_in_HSE06": {"s": 0.005, "p": 0.004, "d": 0.001}, "isotropic_a_MHz": {"HSE06": 48.1, "DD-PBE0": 44.7, "r²SCAN": 50.6, "PBEsol": 64.8}, "axial_b_MHz": {"HSE06": 2.09, "DD-PBE0": 2.1, "r²SCAN": 2.07, "PBEsol": 1.83}, "principal_values_in_HSE06_MHz": [52.3, 46.1, 45.9], "axis_of_b_in_HSE06": "0.60 0.77 -0.21", "quadrupole_coupling_eQVzz/h_MHz": {"HSE06": -6.5, "DD-PBE0": -6.58, "r²SCAN": -6.22, "PBEsol": -6.0}, "η_in_HSE06": 0.36}], "agreement_between_methods": {"about": "Each is against HSE06. The overlap is 1 − Σ|s − s′|/Σ(|s| + |s′|) over all atoms, and is 1 where their spins are the same. The counts and the mean are over the shells above that have a principal value of 5 MHz or more in HSE06, and the mean is of the changes' sizes, in the principal value whose axis lies nearest to that of HSE06's largest.", "DD-PBE0": {"overlap_of_the_atoms'_spins": 0.99, "shells_with_the_same_sign_of_a": "8 of 8", "same_strongest_shell": true, "mean_change_in_the_largest_principal_value_percent": 2}, "r²SCAN": {"overlap_of_the_atoms'_spins": 0.99, "shells_with_the_same_sign_of_a": "8 of 8", "same_strongest_shell": true, "mean_change_in_the_largest_principal_value_percent": 3}, "PBEsol": {"overlap_of_the_atoms'_spins": 0.92, "shells_with_the_same_sign_of_a": "8 of 8", "same_strongest_shell": true, "mean_change_in_the_largest_principal_value_percent": 12}}, "host_crystal": {"space_group": "R-3c", "primitive_cell_Å": ["-4.7596 0.0000 0.0000", "2.3798 -4.1219 0.0000", "-2.3798 1.3740 4.3321"], "supercell_matrix": [[-2, -3, -1], [0, 2, -1], [3, 0, -1]], "nearest_image_Å": 12.7}, "run_times": ["a rough start in PBEsol or PBEsol+U, an HSE06 relaxation, and the couplings in HSE06 and then in the three other methods, in VASP (191 atoms): 6,327 s on 16 vCPUs (AMD EPYC)."]}